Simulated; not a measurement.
{"material": "amorphous SiO₂/largely crystalline HfO₂ with an oxide layer of 75% Ag and 25% C", "family": "dipole layers between amorphous silica and largely crystalline hafnia", "design": {"dopant": "C", "codopant": "Ag", "share": 75}, "added_cations_1e14_per_cm2": {"Ag": 5.44, "C": 1.81}, "method": "Learned potentials made this structure. NEP89 quenched the two films, and PET-MAD relaxed them, and then, with every mass set to 25 u, melted the middle of the stack at 5000 K, held it at 3200 K for 4.5 ps, cooled it to 1400 K in 9 ps and then to 100 K, and relaxed it. r²SCAN at 500 eV (PAW, Γ point, dipole correction) then relaxed it for up to 12 steps, towards 0.12 eV/Å. Atoms tagged 0 stayed where the potentials put them, and those tagged 2 moved as one body. The undoped stacks' and crystalline oxides' values were calculated beforehand in the DFT code, with the same PAW files. A threshold shift is the vacuum step of a blank, which is the same stack with a layer of HfO₂, less this stack's. In trials with C alone, no chain of bonds joined the silica to the hafnia in 12 of 16 cells. The shift of such a cell is that of two separate faces with the oxide between them, and not of a bonded gate stack. About half of the carbon was free CO₂.", "check_against_measurements": "This method missed its check: for six elements, differences between mean shifts were 0.32 V off, where 0.25 was allowed and predicting no change gives 0.44. That supports a large change's direction, and not its size. The other quantities are unchecked. No measured shift was compared for Ag. No measured shift was compared for C.", "limits": "There is no silicon channel, gate metal or fixed charge, and the layer was put at the interface by hand. The potentials have no explicit long-range electrostatics. PET-MAD's energies favour large dipoles more than r²SCAN's do, so it probably exaggerates differences between layers. The slab's free faces can set its gap. The melt's height is fixed by an assumed volume for each oxide, which the added thickness mostly repeats.", "note": "This is one small glass. Its step scatters from glass to glass by 0.6 to 1.2 V, depending on the layer, so only the mean of many is a prediction. A state's shares are as the DFT code divides it among the atoms, and another division would give other shares.", "zero_of_the_shifts": "The blank only adds HfO₂ to HfO₂, which should shift nothing, yet its vacuum step lies 0.26 ± 0.05 V from that of the stack with no layer, for an unknown cause. So the zero of these shifts is unsure by about that much, and those from the blank were mostly more negative than the measured ones.", "threshold_shift_of_all_cells_V": {"mean": -0.906, "standard_error": 0.093, "cells": 125, "mean_from_the_stack_with_no_layer": -0.631}, "r2SCAN": {"vacuum_step_hafnia_less_silica_eV": 0.01, "slab_gap_eV": 1.5, "highest_filled_state_shares": {"O": 0.43, "Si": 0.0, "Hf": 0.01, "Ag": 0.56, "C": 0.0}, "lowest_empty_state_shares": {"O": 0.38, "Si": 0.01, "Hf": 0.03, "Ag": 0.56, "C": 0.01}, "threshold_shift_V": -0.784, "largest_force_left_eV_per_angstrom": 1.073, "dopants": {"Ag": {"effective_coordination_number": 2.35, "oxygen_bond_angstrom": 2.192, "share_of_its_oxygens_on_Si": 0.12, "share_of_its_oxygens_on_Hf": 0.62}, "C": {"effective_coordination_number": 2.5, "oxygen_bond_angstrom": 1.226, "share_of_its_oxygens_on_Si": 0.0, "share_of_its_oxygens_on_Hf": 0.6}}, "Si_O_Si_bridges": 48, "oxygens_on_one_Si": 0, "O_O_bonds": 0}, "structure_from_the_learned_potentials": {"cell_angstrom": [10.5, 10.5, 29.0], "elements": "O O O O O O Si O O O O Si O Si O O O O O O Si Si O O O Si O O Si Si O O Si O O O Si Si O O O Si O Si O Si O O O O O Si Si Si O O Si Si O Si O Si O Si O O O Si O O O Si O O O Hf O O O Hf Hf Hf O O O Hf Hf O O O O O O O O O O O Hf O O Hf O Hf O Hf O O Hf Hf O O Hf O O Hf Hf Hf O O O O O Hf Hf Hf O O O O O O Hf O O O Hf Hf O O Hf Hf O O Ag C O O C Ag Ag Ag O O O Ag Ag O O", "tags": "100011010110110101000100011010111101001101001011100110001101101100100010121122221211212212122221111112212112212121122112222121111212211211122212111111111111111", "positions_angstrom": [[0.125, 5.552, 12.502], [0.661, 9.747, 8.148], [6.392, 0.08, 5.884], [7.056, 6.276, 7.773], [9.27, 1.108, 11.765], [6.571, 4.419, 9.628], [3.548, 4.322, 8.395], [1.23, 0.299, 12.541], [1.014, 5.761, 5.525], [1.779, 9.189, 10.55], [7.12, 5.678, 11.881], [2.032, 4.522, 5.824], [4.1, 6.784, 11.654], [6.562, 9.359, 9.918], [0.21, 8.219, 6.03], [8.621, 2.107, 9.438], [8.786, 9.761, 6.873], [3.634, 5.35, 9.62], [6.623, 9.384, 8.298], [3.448, 2.837, 9.042], [7.683, 5.137, 8.704], [4.659, 8.286, 11.885], [4.848, 4.446, 7.426], [6.923, 8.059, 5.948], [3.56, 4.6, 5.172], [10.325, 6.053, 9.48], [4.986, 4.226, 11.693], [0.083, 6.417, 7.937], [1.557, 10.276, 9.385], [8.781, 2.547, 7.898], [5.065, 9.065, 10.508], [2.52, 4.681, 11.967], [1.863, 9.317, 12.164], [3.419, 9.079, 12.583], [0.452, 0.403, 5.77], [0.64, 2.909, 11.997], [10.4, 6.648, 6.327], [6.131, 1.59, 6.451], [0.682, 4.771, 10.043], [8.828, 7.507, 12.616], [1.228, 3.154, 5.375], [0.955, 4.45, 11.623], [7.602, 1.926, 7.01], [0.953, 1.858, 6.336], [0.06, 7.26, 10.532], [5.069, 4.354, 5.819], [8.766, 5.724, 9.729], [6.086, 8.021, 12.684], [7.06, 0.296, 10.544], [2.431, 1.623, 6.946], [10.278, 2.245, 7.39], [0.376, 1.353, 11.606], [8.012, 1.578, 10.836], [3.51, 1.493, 8.138], [5.62, 2.829, 5.499], [5.017, 1.381, 7.604], [7.367, 7.302, 11.924], [6.562, 4.287, 11.246], [8.871, 6.285, 5.84], [3.813, 5.278, 11.22], [0.825, 1.066, 10.072], [7.275, 6.494, 6.182], [7.259, 2.847, 11.588], [10.339, 7.131, 12.142], [2.263, 4.556, 7.436], [8.531, 4.134, 7.766], [7.441, 8.095, 10.487], [10.399, 9.663, 6.703], [6.222, 5.468, 5.427], [3.064, 0.186, 8.947], [0.911, 8.154, 12.817], [7.186, 9.444, 6.762], [4.631, 4.825, 16.54], [4.024, 10.265, 23.815], [4.037, 9.255, 20.012], [9.277, 8.2, 19.665], [9.26, 2.618, 21.814], [7.52, 7.825, 23.77], [7.526, 10.267, 23.818], [5.771, 3.866, 23.398], [5.812, 2.698, 19.757], [7.523, 1.207, 22.293], [9.327, 9.554, 18.101], [7.534, 1.473, 20.144], [4.022, 2.572, 23.765], [0.56, 0.234, 18.358], [4.026, 6.452, 22.292], [9.273, 0.088, 22.004], [4.251, 0.672, 14.282], [4.021, 5.015, 23.823], [0.536, 9.264, 19.913], [2.266, 2.612, 21.812], [0.526, 5.012, 23.828], [9.268, 7.866, 21.812], [5.775, 0.089, 22.001], [7.398, 3.988, 19.564], [1.405, 5.584, 15.405], [2.221, 6.794, 18.145], [2.28, 2.894, 19.665], [7.574, 6.716, 20.123], [0.505, 4.028, 20.011], [5.776, 9.117, 23.39], [5.769, 2.615, 21.81], [3.876, 5.566, 18.357], [7.521, 5.017, 23.827], [9.268, 2.856, 19.666], [9.435, 4.28, 18.023], [0.516, 2.57, 23.768], [9.27, 3.867, 23.402], [5.755, 8.068, 19.645], [5.775, 5.336, 22.008], [4.03, 1.486, 20.198], [7.523, 6.455, 22.298], [0.534, 6.743, 20.169], [2.317, 9.551, 18.144], [2.277, 9.114, 23.39], [0.527, 6.449, 22.295], [7.543, 0.184, 18.251], [2.163, 4.308, 18.126], [2.282, 7.861, 21.806], [7.516, 2.574, 23.77], [4.03, 7.823, 23.763], [9.275, 5.34, 22.015], [2.262, 8.167, 19.689], [4.023, 1.203, 22.29], [0.537, 5.484, 18.596], [5.788, 6.527, 18.275], [7.462, 9.224, 19.758], [0.516, 1.512, 20.064], [0.532, 7.82, 23.762], [5.718, 1.498, 18.19], [2.275, 5.334, 22.005], [9.274, 9.118, 23.395], [9.338, 6.787, 18.168], [3.969, 6.712, 20.104], [0.524, 10.261, 23.821], [7.684, 5.582, 18.372], [3.996, 0.188, 18.57], [4.221, 3.98, 19.549], [2.271, 0.086, 22.002], [0.522, 1.202, 22.295], [2.272, 3.866, 23.398], [5.602, 9.422, 18.011], [5.776, 7.864, 21.806], [6.752, 1.982, 15.38], [5.77, 4.5, 16.03], [3.181, 7.028, 15.036], [2.383, 1.545, 18.242], [2.296, 6.31, 15.222], [0.079, 2.829, 16.577], [5.08, 10.099, 15.868], [4.36, 2.614, 13.518], [6.875, 4.718, 16.674], [5.838, 3.92, 14.902], [0.696, 0.688, 16.322], [2.517, 0.723, 15.323], [9.3, 0.382, 15.452], [7.365, 0.148, 16.228], [9.188, 1.544, 18.184]]}, "structure_after_r2SCAN": {"cell_angstrom": [10.5, 10.5, 29.0], "elements": "O O O O O O Si O O O O Si O Si O O O O O O Si Si O O O Si O O Si Si O O Si O O O Si Si O O O Si O Si O Si O O O O O Si Si Si O O Si Si O Si O Si O Si O O O Si O O O Si O O O Hf O O O Hf Hf Hf O O O Hf Hf O O O O O O O O O O O Hf O O Hf O Hf O Hf O O Hf Hf O O Hf O O Hf Hf Hf O O O O O Hf Hf Hf O O O O O O Hf O O O Hf Hf O O Hf Hf O O Ag C O O C Ag Ag Ag O O O Ag Ag O O", "tags": "100011010110110101000100011010111101001101001011100110001101101100100010121122221211212212122221111112212112212121122112222121111212211211122212111111111111111", "positions_angstrom": [[0.114, 5.549, 12.508], [0.661, 9.747, 8.148], [6.392, 0.08, 5.884], [7.056, 6.276, 7.773], [9.286, 1.144, 11.761], [6.572, 4.413, 9.604], [3.548, 4.322, 8.395], [1.217, 0.298, 12.52], [1.014, 5.761, 5.525], [1.754, 9.18, 10.534], [7.15, 5.692, 11.835], [2.032, 4.522, 5.824], [4.115, 6.86, 11.583], [6.571, 9.383, 9.926], [0.21, 8.219, 6.03], [8.653, 2.12, 9.436], [8.786, 9.761, 6.873], [3.622, 5.37, 9.596], [6.623, 9.384, 8.298], [3.448, 2.837, 9.042], [7.683, 5.137, 8.704], [4.679, 8.351, 11.916], [4.848, 4.446, 7.426], [6.923, 8.059, 5.948], [3.56, 4.6, 5.172], [10.323, 6.052, 9.483], [4.993, 4.288, 11.651], [0.083, 6.417, 7.937], [1.557, 10.282, 9.383], [8.781, 2.547, 7.898], [5.084, 9.149, 10.548], [2.516, 4.783, 11.946], [1.842, 9.306, 12.143], [3.379, 9.086, 12.582], [0.452, 0.403, 5.77], [0.674, 2.93, 11.99], [10.4, 6.648, 6.327], [6.131, 1.59, 6.451], [0.674, 4.769, 10.035], [8.821, 7.516, 12.612], [1.228, 3.154, 5.375], [0.976, 4.478, 11.62], [7.602, 1.926, 7.01], [0.953, 1.858, 6.336], [0.056, 7.254, 10.541], [5.069, 4.354, 5.819], [8.767, 5.732, 9.718], [6.098, 8.004, 12.693], [7.116, 0.313, 10.499], [2.431, 1.623, 6.946], [10.278, 2.245, 7.39], [0.387, 1.384, 11.591], [8.025, 1.602, 10.83], [3.51, 1.493, 8.138], [5.62, 2.829, 5.499], [5.017, 1.381, 7.604], [7.364, 7.308, 11.913], [6.551, 4.311, 11.229], [8.871, 6.285, 5.84], [3.834, 5.336, 11.205], [0.837, 1.078, 10.063], [7.275, 6.494, 6.182], [7.279, 2.878, 11.555], [10.324, 7.123, 12.152], [2.263, 4.556, 7.436], [8.531, 4.134, 7.766], [7.439, 8.109, 10.48], [10.399, 9.663, 6.703], [6.222, 5.468, 5.427], [3.064, 0.186, 8.947], [0.891, 8.162, 12.82], [7.186, 9.444, 6.762], [5.991, 4.935, 15.992], [5.409, 10.447, 23.256], [5.423, 9.42, 19.449], [10.675, 8.355, 19.11], [10.646, 2.801, 21.255], [8.906, 8.007, 23.211], [8.911, 10.45, 23.259], [7.157, 4.048, 22.839], [7.191, 2.852, 19.199], [8.908, 1.39, 21.734], [10.72, 9.71, 17.569], [8.913, 1.638, 19.593], [5.407, 2.754, 23.206], [1.953, 0.406, 17.804], [5.412, 6.634, 21.733], [10.659, 0.27, 21.445], [5.443, 0.17, 13.61], [5.406, 5.198, 23.264], [1.931, 9.43, 19.364], [3.652, 2.794, 21.254], [1.912, 5.194, 23.268], [10.654, 8.048, 21.253], [7.161, 0.271, 21.442], [8.758, 4.154, 19.006], [1.96, 5.805, 15.491], [3.62, 6.965, 17.577], [3.663, 3.064, 19.096], [8.945, 6.87, 19.568], [1.872, 4.194, 19.424], [7.161, 9.3, 22.831], [7.154, 2.798, 21.251], [5.263, 5.73, 17.817], [8.907, 5.199, 23.268], [10.643, 3.026, 19.106], [10.772, 4.431, 17.468], [1.902, 2.752, 23.209], [10.656, 4.049, 22.843], [7.143, 8.23, 19.092], [7.16, 5.519, 21.449], [5.426, 1.649, 19.636], [8.908, 6.638, 21.739], [1.917, 6.902, 19.588], [3.706, 9.71, 17.584], [3.662, 9.296, 22.831], [1.912, 6.632, 21.736], [8.928, 0.324, 17.734], [3.566, 4.483, 17.591], [3.668, 8.043, 21.247], [8.901, 2.756, 23.211], [5.416, 8.005, 23.204], [10.66, 5.522, 21.456], [3.642, 8.331, 19.124], [5.408, 1.385, 21.731], [1.902, 5.631, 17.994], [7.168, 6.702, 17.695], [8.855, 9.378, 19.233], [1.893, 1.689, 19.506], [1.917, 8.002, 23.203], [7.113, 1.666, 17.617], [3.66, 5.516, 21.446], [10.659, 9.301, 22.836], [10.686, 6.949, 17.614], [5.359, 6.877, 19.549], [1.91, 10.443, 23.262], [9.048, 5.744, 17.82], [5.383, 0.347, 18.006], [5.622, 4.148, 18.993], [3.657, 0.268, 21.442], [1.908, 1.384, 21.736], [3.658, 4.048, 22.839], [7.014, 9.582, 17.484], [7.161, 8.047, 21.247], [8.583, 2.182, 14.936], [7.118, 4.57, 15.513], [3.82, 6.872, 14.562], [3.773, 1.705, 17.696], [2.897, 6.358, 15.042], [0.882, 2.861, 15.72], [6.5, 10.06, 15.308], [5.973, 2.122, 13.989], [8.24, 4.81, 16.108], [7.168, 3.907, 14.415], [2.016, 0.842, 15.797], [3.769, 0.512, 14.753], [10.694, 0.181, 14.8], [8.776, 0.221, 15.725], [10.561, 1.706, 17.636]]}, "run_times": ["melt and quench of 2 cells with the learned potential PET-MAD, 64 runs (159 atoms): 2,135 to 7,452 s each on 4 vCPUs (AMD EPYC, Intel Xeon).", "r²SCAN relaxation, 126 runs (159 atoms): 114 to 886 s each on 16 vCPUs (AMD EPYC, Intel Xeon).", "HSE06 single point, 4 runs (159 atoms): 567 to 666 s each on 16 vCPUs (AMD EPYC, Intel Xeon)."]}